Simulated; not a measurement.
{"title": "Selective deposition: Ru(tmm)(CO)₃ [tricarbonyl(trimethylenemethane)ruthenium] on a layer of the inhibitor Si(nBu)(OH)₃ [butyltrihydroxysilane] on amorphous SiO₂ with 4.1 OH per nm²", "layer": {"each_molecule_binds_by": "Si(nBu)(OH)₃ + H* → SiC₄H₁₁O₂* + H₂O", "molecules_in_the_full_cell": 4, "molecules_per_nm2": 2.8, "note": "The layer is taken as given here, whether or not it would form and last at a process's temperature."}, "notation": "A star marks what is bound to the surface, and an inhibitor's group is written as its formula in square brackets.", "series": [{"series": "Selective deposition: Ru(tmm)(CO)₃ [tricarbonyl(trimethylenemethane)ruthenium] on a layer of Si(nBu)(OH)₃ [butyltrihydroxysilane] on each surface", "what_changes": "the surface"}, {"series": "Selective deposition: each precursor on a layer of Si(nBu)(OH)₃ [butyltrihydroxysilane] on amorphous SiO₂ with 4.1 OH per nm²", "what_changes": "the precursor"}, {"series": "Selective deposition: Ru(tmm)(CO)₃ [tricarbonyl(trimethylenemethane)ruthenium] on a layer of each inhibitor on amorphous SiO₂ with 4.1 OH per nm²", "what_changes": "the inhibitor"}], "method": {"slab": "The slab was cut from a glass that the learned potential PET-MAD-S 1.6 quenched from the melt, and that r²SCAN+rVV10 relaxed to zero stress. Its lower part is held, and the cut bonds there are capped with H or OH. That potential chose which silanols to condense, and annealed the top, and r²SCAN+rVV10 then chose among several forms. Learned potentials proposed the layer's packing. For this record DFT relaxed all but the 34 held atoms of the slab's 169 (Si₃₃C₁₆H₅₂O₆₈), in a periodic cell of 12.05 by 12.04 Å at 91° (1.45 nm²) that is 30 Å high. Those atoms and that height are the full layer's.", "dft": "Plane-wave PAW DFT, with a cutoff of 540 eV (around which the plane waves fade out), the Γ point alone, Gaussian smearing of 0.01 eV and a dipole correction. Each gas is one molecule in a box, at the same cutoff. Structures were converged on r²SCAN+rVV10's own forces, to 0.05 eV/Å, or at worst 0.1, unless a doubt says otherwise, by our optimiser, in which a learned potential only chooses the next point. Each energy is then a single point with a search for lower electronic states, magnetic ones included. The values in HSE06-D3(BJ), optB88-vdW, rev-vdW-DF2 and ωB97M-V are such single points on r²SCAN+rVV10's structures, and not those methods' own minima or saddles.", "search": "The structures were proposed by the potential PET-MAD (PET-MAD-S 1.6, learned from r²SCAN without spin), with D3(BJ) added. For binding, the whole precursor was dropped on the layer from up to 32 starts, and the lowest were briefly annealed with the layer. A reaction's own start counts as bound too, unless the potential's way in to it has a hump that would hinder it. A lower start behind such a hump is noted, or listed as a reaction if it binds by over 1.8 eV. Each search's energies count from the lowest, in DFT, of a few forms of the layer alone, among them any lower one that it had itself made. These reactions were searched, unless a note says otherwise: the sort that is fastest on the clean face and up to two others, at the roomiest places that the layer leaves, and the likeliest of a few sorts of attack on the inhibitor. For each, the precursor was lowered into the layer from up to 32 starts, held with its bonds half made, and annealed. The lowest structures were climbed to saddles, or scanned along those bonds. Where the top was low, the precursor was also drawn back out by stages, to look for a higher point on its way in. DFT then converged the best path's top and its products, but didn't follow the path between them. A saddle has a negative curvature in DFT along the reacting bonds, and may have soft unstable motions besides. Where none was reached, the top is a structure that springs held, without the springs' energy, which can lie above or below the true saddle. Where the way in has a top too, the values are for the one whose free energy at 500 K is estimated to be higher, and each rate takes whichever is higher by its own method and temperature. A second learned potential also annealed some of the best structures, and its structure is used where DFT found that clearly lower. A lower pose or path, or another reaction altogether, may exist.", "states": "All of these are r²SCAN+rVV10's, unless a key names another method. An atom's number is its place in the cell, and a bonded neighbour is any atom within about 1.3 times the sum of the covalent radii, which at a saddle can be a mere contact. Energies count from the surface before the step, with any arriving gas far away. A slab's gap and edges are those of the whole thin slab at its k-points, surface states and underside included, so they aren't the material's own. The dipole is the whole cell's, and is positive where its positive end is on top. The room above a site is the mean distance to the inhibitors' nearest heavy atom from points 1.5, 3 and 4.5 Å above it, each counted up to 6 Å. Positions are those of the precursor and the atoms that hold it, with the vacuum along +z.", "rates": "Rates are by transition-state theory, from each named method's energies on r²SCAN+rVV10's structures, with a value for each temperature. The spread is the range of the methods' logarithms. rev-vdW-DF2 and optB88-vdW are close kin, so their agreement shows little. Gases are ideal, with their translation, rigid rotation, symmetry number and spin. Calculated vibrations are r²SCAN+rVV10's harmonic ones, of the whole molecule and of the surface's light atoms that it engages. A small imaginary one counts as real, and any under 50 cm⁻¹ is raised to that. Estimated vibrations come from a rule of ours, which turns a gas's rigid motions into soft vibrations and is fitted to calculated ones, so their prefactors are only typical ones. On 919 calculated states, most of them outside that fit, it misses the free energy's thermal part by 12% on average (about 13-fold in a rate at 280 °C), and by far more with bulky ligands, so it's shifted to match a like calculated state where there is one. For a bulky precursor that is bonded or reacting on an insulator's layer, that shift instead comes from fits of ours to how tightly its structure is held, made on about 4,000 calculated states. With each face left out in turn, they miss those states' thermal part by 5% on average (about threefold in a rate at 250 °C). They're less sure in the most crowded states, and at a top that is no saddle. Every site is taken to cover 0.2 nm², to match the calculated one, to ignore its neighbours and to trap each molecule that strikes it while it's empty. Desorption follows from that by detailed balance. “At once” marks a constant over kT/h, about 10¹³ s⁻¹, where this theory fails and no spread is given. A reaction's rate is how fast an unreacted site is converted for good, if that were its only reaction. A product can fall back until its by-product leaves, or until a further step uses it up, which is assumed to take a second. Only the time that a site spends unreacted is counted, so a rate can exceed that step's. The rate includes the wait for a molecule, so it can't exceed the collisions, and methods that all reach that limit may still differ on the barrier. Tunnelling, other conformers and a weakly bound molecule's free gliding are left out, so the spread isn't the whole error. These are single steps on an ideal face, and not rates of growth."}, "known_errors": ["This method's transition states missed our check against measurements: r²SCAN+rVV10 put 18 of 19, mostly of small molecules on silicon and metals, lower against the gas than experiments do, and was off by 0.38 eV on average (76% of their mean size, or 3.7 decades in a rate at 250 °C), and rev-vdW-DF2 by 0.30 eV (59%). A second check judged r²SCAN+rVV10's mean errors by pass marks that we fixed beforehand. Its measurements are mostly of small molecules, and its desorptions mostly of weakly bound ones, near 200 K. The 55 free-energy barriers to desorption from metals were 22% off, mostly too high, which passes, but is no better than guessing one value for all (rev-vdW-DF2 was 30% off, mostly too low, and misses). Without Au and Ag r²SCAN+rVV10's error is 32%, which would miss. The 31 on bare oxides and graphite were 18% off, which passes (rev-vdW-DF2 was 29% off, and misses). The 20 prefactors of desorption were 1.5 decades off, mostly too high, which only just passes, but is no better than guessing one value for all. The 16 free-energy barriers to a first reaction on metals were 26% off, mostly too low, which misses (rev-vdW-DF2 was 26% off, mostly too low, and misses). The 14 free-energy barriers to a layer's decomposition on metals were 51% off, mostly too high, which misses, and is no better than guessing one value for all (rev-vdW-DF2 was 50% off, and misses). The worst was four times too high, in a perfect layer that left its fragments no free site, and 3 more layers gave no value. The 10 chances that a precursor reacts at a collision were 4.2 decades off, too high in 8, which misses, and is no better than guessing one value for all (rev-vdW-DF2 was 4.0 decades off, too high in 8, and misses). About half of those references are our estimates from the dose that saturates a face, whereas the calculation is for its best site. The 12 chances that H₂ or CH₄ reacts at a collision with a metal were 1.6 decades off, too high in 12, which passes (rev-vdW-DF2 was 1.0 decades off, too high in 10, and passes). The 43 full layers' densities were 27% off, which misses. On metals the outcome was right for 42 of 43 molecules that react on heating, and 18 of 27 that leave whole, which misses. Another 5 of its slowest cases hadn't ended. No rate was checked for a precursor of Mo, Ru or Hf, on a native oxide, or for any precursor on a layer.", "The layer is one packing in a small periodic cell, on an ideal slab, and a missing molecule repeats in every cell. A real layer has a range of gaps, and boundaries and dirt, and can spread aside to make room. A co-reactant can also change it, as by hydrolysing a silane's remaining ligands. So these numbers don't say whether a real film grows. No barrier in a layer has been checked against a measurement.", "Forty cases on layers were searched again, from another seed and with twice the effort. In r²SCAN+rVV10, 76 bound states moved by 0.06 eV on average (5% of the binding), and three were lower by 0.2 to 0.9 eV. 126 reactions' tops moved by 0.15 eV (13% of their mean distance from the gas's level): 12 were lower by 0.2 to 1.3 eV, and 14 higher by 0.2 to 1.0. So the fastest rate at 250 °C moved over a hundredfold on 17 of 75 faces. Both searches share their potentials and their rules for sites, and can miss the same path.", "Outside the rates, energies are electronic ones, extrapolated to no smearing, with no zero-point, thermal or entropy terms and no spin–orbit coupling. They hold for this slab and coverage, and the slab's size wasn't varied for this case.", "These are calculated steps on ideal slabs, and no forecast of whether or where a film grows, even where the methods agree. A rule that we built on such steps called 22 of 50 published cases of selective deposition rightly (44%), where always saying “no selectivity” gets 25.", "The SiO₂ slab isn't in its lowest form. The values here count from the slab as it was prepared, unless they say otherwise."], "doubts": ["This is one patch of 1.5 nm² of one glass, whose sites differ from each other and from other patches'. It has strained small rings, and hollows about 5 Å deep."], "on_the_full_layer": {"the_layer_alone": {"room_above_the_roomiest_site_Å": 2.5, "gap_eV": {"r²SCAN+rVV10": 5.04, "HSE06-D3(BJ)": 5.98}, "band_edges_from_the_vacuum_eV": {"r²SCAN+rVV10": {"highest_filled": -7.01, "lowest_empty": -1.97}, "HSE06-D3(BJ)": {"highest_filled": -7.7, "lowest_empty": -1.71}}, "dipole_e_Å": -0.55}, "binding": {"value": {"quantity": "adsorption energy of the whole precursor, which is negative where it binds", "eV": {"r²SCAN+rVV10": -0.68, "HSE06-D3(BJ)": -0.67, "optB88-vdW": -0.91, "rev-vdW-DF2": -0.59, "ωB97M-V": -0.76}, "agreement": "The slab's 5 methods with dispersion agree on the sign, and span 0.32 eV, or 47% of r²SCAN+rVV10's value."}, "held_by": "no bond or hydrogen bond, going by distances", "shortest_distances_Å": {"its H to an inhibitor's H": 2.21}, "height_of_its_Ru_above_the_undisturbed_layer's_highest_heavy_atom_Å": 0.1, "bader_charge_of_the_bound_molecule_e": 0.0}, "reactions": [{"sort": "addition of the face's O–H to its tmm ligand and its Ru", "equation": "O–H* + Ru(tmm)(CO)₃ → O–Ru(CO)₃(tmm·H)*"}, {"sort": "loss of its CO to the gas", "equation": "Ru(tmm)(CO)₃ → Ru(tmm)(CO)₂* + CO"}, {"sort": "an attack at a lone pair of the inhibitor's O", "equation": "[C₄H₁₁O₂Si]* + Ru(tmm)(CO)₃ → [C₄H₁₁O₂Si]Ru(tmm)(CO)₂* + CO"}], "rates": {"celsius": [150, 250, 350], "gas_pressure_Pa": 10, "log10_collisions_with_a_site_per_second": [4.2, 4.2, 4.1], "the_whole_molecule": {"vibrations": "estimated", "entropy_of_adsorption_J_per_mol_K_at_250_C_and_1_bar": -184, "desorption": {"log10_prefactor_per_second_at_250_C": 17.6, "arrhenius_activation_energy_eV_at_250_C": {"r²SCAN+rVV10": 0.57, "rev-vdW-DF2": 0.47, "optB88-vdW": 0.8, "HSE06-D3(BJ)": 0.56, "ωB97M-V": 0.65}, "log10_rate_constant_per_second": {"r²SCAN+rVV10": [10.7, 12.1, 12.9], "rev-vdW-DF2": [11.9, 13.0, "at once"], "optB88-vdW": [8.0, 9.9, 11.1], "HSE06-D3(BJ)": [10.9, 12.2, 13.0], "ωB97M-V": [9.8, 11.3, 12.3], "spread": [3.9, 3.1, null]}}, "log10_share_of_sites_taken_if_it_did_not_react": {"r²SCAN+rVV10": [-6.5, -7.9, -8.8], "rev-vdW-DF2": [-7.7, -8.8, -9.6], "optB88-vdW": [-3.8, -5.7, -7.0], "HSE06-D3(BJ)": [-6.7, -8.0, -8.9], "ωB97M-V": [-5.6, -7.1, -8.2], "spread": [3.9, 3.1, 2.6]}}, "reactions": [{"equation": "O–H* + Ru(tmm)(CO)₃ → O–Ru(CO)₃(tmm·H)*"}, {"equation": "Ru(tmm)(CO)₃ → Ru(tmm)(CO)₂* + CO"}, {"equation": "[C₄H₁₁O₂Si]* + Ru(tmm)(CO)₃ → [C₄H₁₁O₂Si]Ru(tmm)(CO)₂* + CO, where the inhibitor's group is in square brackets", "vibrations": "estimated", "over_its_transition_state_from_the_bound_molecule": {"log10_prefactor_per_second_at_250_C": 13.1, "arrhenius_activation_energy_eV_at_250_C": {"r²SCAN+rVV10": 1.7, "rev-vdW-DF2": 1.64, "optB88-vdW": 1.57, "HSE06-D3(BJ)": 1.7, "ωB97M-V": 1.57}, "log10_rate_constant_per_second": {"r²SCAN+rVV10": [-7.1, -3.3, -0.6], "rev-vdW-DF2": [-6.3, -2.6, -0.1], "optB88-vdW": [-5.5, -2.0, 0.5], "HSE06-D3(BJ)": [-7.2, -3.3, -0.6], "ωB97M-V": [-5.6, -2.0, 0.4], "spread": [1.7, 1.3, 1.1]}}, "log10_reverse_rate_constant_per_second": {"r²SCAN+rVV10": [8.0, 8.9, 9.4], "rev-vdW-DF2": [9.6, 10.1, 10.5], "optB88-vdW": [8.8, 9.5, 10.0], "HSE06-D3(BJ)": [7.9, 8.7, 9.3], "ωB97M-V": [6.4, 7.6, 8.3], "spread": [3.2, 2.5, 2.2]}, "desorption_of_its_by_product": {"log10_rate_constant_per_second": {"r²SCAN+rVV10": ["at once", "at once", "at once"], "rev-vdW-DF2": ["at once", "at once", "at once"], "optB88-vdW": [12.5, 13.0, "at once"], "HSE06-D3(BJ)": ["at once", "at once", "at once"], "ωB97M-V": ["at once", "at once", "at once"]}}, "log10_chance_that_a_colliding_molecule_reacts_before_it_leaves": {"r²SCAN+rVV10": [-17.9, -15.3, -13.6], "rev-vdW-DF2": [-18.2, -15.6, -13.8], "optB88-vdW": [-13.5, -11.8, -10.6], "HSE06-D3(BJ)": [-18.0, -15.5, -13.7], "ωB97M-V": [-15.3, -13.3, -11.8], "spread": [4.7, 3.8, 3.2]}, "log10_rate_per_site_per_second_if_it_were_the_only_reaction": {"r²SCAN+rVV10": [-13.7, -11.2, -9.4], "rev-vdW-DF2": [-14.0, -11.5, -9.7], "optB88-vdW": [-9.3, -7.7, -6.5], "HSE06-D3(BJ)": [-13.8, -11.3, -9.5], "ωB97M-V": [-11.1, -9.1, -7.7], "spread": [4.7, 3.8, 3.2]}}]}}, "on_the_layer_with_one_molecule_missing": {"the_layer_alone": {"room_above_the_roomiest_site_Å": 3.3, "gap_eV": {"r²SCAN+rVV10": 5.17, "HSE06-D3(BJ)": 6.15}, "band_edges_from_the_vacuum_eV": {"r²SCAN+rVV10": {"highest_filled": -7.35, "lowest_empty": -2.17}, "HSE06-D3(BJ)": {"highest_filled": -8.08, "lowest_empty": -1.93}}, "dipole_e_Å": -0.7}, "binding": {"value": {"quantity": "adsorption energy of the whole precursor, which is negative where it binds", "eV": {"r²SCAN+rVV10": -0.66, "HSE06-D3(BJ)": -0.66, "optB88-vdW": -0.91, "rev-vdW-DF2": -0.56, "ωB97M-V": -0.71}, "agreement": "The slab's 5 methods with dispersion agree on the sign, and span 0.35 eV, or 53% of r²SCAN+rVV10's value."}, "held_by": "no bond or hydrogen bond, going by distances", "shortest_distances_Å": {"its O to an inhibitor's H": 2.39}, "height_of_its_Ru_above_the_undisturbed_layer's_highest_heavy_atom_Å": -0.9, "bader_charge_of_the_bound_molecule_e": 0.0}, "reactions": [{"sort": "addition of the face's O–H to its tmm ligand and its Ru", "equation": "O–H* + Ru(tmm)(CO)₃ → O–Ru(CO)₃(tmm·H)*"}, {"sort": "loss of its CO to the gas", "equation": "Ru(tmm)(CO)₃ → Ru(tmm)(CO)₂* + CO", "outcome": "DFT converged a saddle, which in the learned potential leads from the whole precursor to the products. On the way in between the inhibitors, the potential found no hump that lay above both its own top of the reaction and a level 1.1 eV under the gas.", "values": [{"quantity": "energy of the saddle, from the layer and the gas apart", "eV": {"r²SCAN+rVV10": 1.14, "HSE06-D3(BJ)": 1.16, "optB88-vdW": 0.81, "rev-vdW-DF2": 1.28, "ωB97M-V": 0.86}, "agreement": "The slab's 5 methods with dispersion agree on the sign, and span 0.47 eV, or 41% of r²SCAN+rVV10's value."}, {"quantity": "barrier, from the bound precursor to the saddle", "eV": {"r²SCAN+rVV10": 1.79, "HSE06-D3(BJ)": 1.82, "optB88-vdW": 1.72, "rev-vdW-DF2": 1.83, "ωB97M-V": 1.58}, "agreement": "The slab's 5 methods with dispersion span 0.25 eV, or 14% of r²SCAN+rVV10's value."}, {"quantity": "that top less the same reaction's on the clean face, each from its own reactants apart, in its own cell and at its own best site, which needn't be the same one", "eV": {"r²SCAN+rVV10": 0.1, "HSE06-D3(BJ)": 0.21, "optB88-vdW": 0.1, "rev-vdW-DF2": 0.19, "ωB97M-V": 0.02}, "agreement": "The slab's 5 methods with dispersion agree on the sign, and span 0.19 eV, or 190% of r²SCAN+rVV10's value."}, {"quantity": "reaction energy with all the products on the surface, from the layer and the gas apart", "eV": {"r²SCAN+rVV10": 1.05, "HSE06-D3(BJ)": 1.05, "optB88-vdW": 0.76, "rev-vdW-DF2": 1.2, "ωB97M-V": 0.71}, "agreement": "The slab's 5 methods with dispersion agree on the sign, and span 0.49 eV, or 47% of r²SCAN+rVV10's value."}, {"quantity": "reaction energy with its last product in the gas, from the layer and the gas apart", "eV": {"r²SCAN+rVV10": 1.22, "HSE06-D3(BJ)": 1.21, "optB88-vdW": 0.97, "rev-vdW-DF2": 1.34, "ωB97M-V": 0.88}, "agreement": "The slab's 5 methods with dispersion agree on the sign, and span 0.46 eV, or 38% of r²SCAN+rVV10's value."}], "states": [{"state": "the reaction's top", "energy_eV": 1.14, "lengths_Å": {"Ru153–O97": 2.83, "Ru153–C166": 3.11}, "height_of_its_Ru_above_the_undisturbed_layer's_highest_heavy_atom_Å": -1.8, "bonded_neighbours_Å": {"O97": "H98 0.98, Si79 1.62", "Ru153": "C168 1.86, C164 1.89, C155 2.07, C156 2.13, C157 2.26, C154 2.29", "C166": "O167 1.13"}, "bader_charges_e": {"O97": -1.5, "Ru153": 0.86, "C166": 1.17}, "gap_eV": {"r²SCAN+rVV10": 3.09, "HSE06-D3(BJ)": 3.98}, "dipole_e_Å": -0.77}, {"state": "the products on the surface", "energy_eV": 1.05, "lengths_Å": {"Ru153–O97": 2.35, "Ru153–C166": 5.89}, "height_of_its_Ru_above_the_undisturbed_layer's_highest_heavy_atom_Å": -2.2, "bonded_neighbours_Å": {"O97": "H98 0.99, Si79 1.62, Ru153 2.35", "Ru153": "C164 1.87, C168 1.88, C155 2.07, C156 2.14, C154 2.25, C157 2.27, O97 2.35", "C166": "O167 1.13"}, "bader_charges_e": {"O97": -1.5, "Ru153": 0.89, "C166": 1.2}, "gap_eV": {"r²SCAN+rVV10": 3.03, "HSE06-D3(BJ)": 3.76}, "dipole_e_Å": -1.22}, {"state": "the surface without what leaves", "energy_eV": 1.22, "lengths_Å": {"Ru153–O97": 2.35}, "height_of_its_Ru_above_the_undisturbed_layer's_highest_heavy_atom_Å": -2.2, "bonded_neighbours_Å": {"O97": "H98 0.99, Si79 1.62, Ru153 2.35", "Ru153": "C164 1.87, C168 1.88, C155 2.07, C156 2.14, C154 2.25, C157 2.27, O97 2.35"}, "bader_charges_e": {"O97": -1.5, "Ru153": 0.89}, "gap_eV": {"r²SCAN+rVV10": 3.02, "HSE06-D3(BJ)": 3.75}, "dipole_e_Å": -1.23}]}, {"sort": "an attack at a lone pair of the inhibitor's O", "equation": "[C₄H₁₁O₂Si]* + Ru(tmm)(CO)₃ → [C₄H₁₁O₂Si]Ru(tmm)(CO)₂* + CO"}], "rates": {"celsius": [150, 250, 350], "gas_pressure_Pa": 10, "log10_collisions_with_a_site_per_second": [4.2, 4.2, 4.1], "the_whole_molecule": {"vibrations": "estimated", "entropy_of_adsorption_J_per_mol_K_at_250_C_and_1_bar": -184, "desorption": {"log10_prefactor_per_second_at_250_C": 17.6, "arrhenius_activation_energy_eV_at_250_C": {"r²SCAN+rVV10": 0.54, "optB88-vdW": 0.8, "HSE06-D3(BJ)": 0.55, "ωB97M-V": 0.6}, "log10_rate_constant_per_second": {"r²SCAN+rVV10": [11.0, 12.3, "at once"], "rev-vdW-DF2": [12.3, "at once", "at once"], "optB88-vdW": [8.0, 9.9, 11.1], "HSE06-D3(BJ)": [11.0, 12.3, "at once"], "ωB97M-V": [10.4, 11.8, 12.7], "spread": [4.3, null, null]}}, "log10_share_of_sites_taken_if_it_did_not_react": {"r²SCAN+rVV10": [-6.8, -8.1, -9.0], "rev-vdW-DF2": [-8.0, -9.1, -9.8], "optB88-vdW": [-3.8, -5.7, -7.0], "HSE06-D3(BJ)": [-6.8, -8.1, -9.0], "ωB97M-V": [-6.2, -7.6, -8.6], "spread": [4.2, 3.4, 2.8]}}, "reactions": [{"equation": "O–H* + Ru(tmm)(CO)₃ → O–Ru(CO)₃(tmm·H)*"}, {"equation": "Ru(tmm)(CO)₃ → Ru(tmm)(CO)₂* + CO", "vibrations": "estimated", "over_its_transition_state_from_the_bound_molecule": {"log10_prefactor_per_second_at_250_C": 13.1, "log10_rate_constant_per_second": {"r²SCAN+rVV10": [-7.9, -3.9, -1.2], "rev-vdW-DF2": [-8.4, -4.3, -1.5], "optB88-vdW": [-7.1, -3.2, -0.6], "HSE06-D3(BJ)": [-8.2, -4.1, -1.4], "ωB97M-V": [-5.3, -1.8, 0.6], "spread": [3.1, 2.5, 2.1]}}, "log10_rate_per_site_per_second_if_it_were_the_only_reaction": {"r²SCAN+rVV10": [-14.8, -12.1, -10.2], "rev-vdW-DF2": [-16.4, -13.4, -11.3], "optB88-vdW": [-10.9, -8.9, -7.6], "HSE06-D3(BJ)": [-15.0, -12.3, -10.4], "ωB97M-V": [-11.5, -9.4, -8.0], "spread": [5.5, 4.5, 3.7]}}, {"equation": "[C₄H₁₁O₂Si]* + Ru(tmm)(CO)₃ → [C₄H₁₁O₂Si]Ru(tmm)(CO)₂* + CO, where the inhibitor's group is in square brackets", "vibrations": "estimated", "over_its_transition_state_from_the_bound_molecule": {"log10_prefactor_per_second_at_250_C": 13.2, "arrhenius_activation_energy_eV_at_250_C": {"r²SCAN+rVV10": 1.63, "rev-vdW-DF2": 1.62, "optB88-vdW": 1.58, "HSE06-D3(BJ)": 1.67, "ωB97M-V": 1.51}, "log10_rate_constant_per_second": {"r²SCAN+rVV10": [-6.2, -2.5, 0.0], "rev-vdW-DF2": [-6.0, -2.4, 0.1], "optB88-vdW": [-5.6, -2.0, 0.4], "HSE06-D3(BJ)": [-6.7, -2.9, -0.3], "ωB97M-V": [-4.8, -1.4, 1.0], "spread": [1.9, 1.5, 1.3]}}, "log10_reverse_rate_constant_per_second": {"r²SCAN+rVV10": [10.2, 10.5, 10.8], "rev-vdW-DF2": [9.8, 10.2, 10.5], "optB88-vdW": [10.3, 10.7, 10.9], "HSE06-D3(BJ)": [9.1, 9.7, 10.1], "ωB97M-V": [8.9, 9.5, 9.9], "spread": [1.4, 1.2, 1.0]}, "log10_chance_that_a_colliding_molecule_reacts_before_it_leaves": {"r²SCAN+rVV10": [-17.2, -14.8, -13.1], "rev-vdW-DF2": [-18.3, -15.7, -13.8], "optB88-vdW": [-13.6, -11.9, -10.7], "HSE06-D3(BJ)": [-17.7, -15.2, -13.4], "ωB97M-V": [-15.2, -13.2, -11.7], "spread": [4.7, 3.8, 3.1]}, "log10_rate_per_site_per_second_if_it_were_the_only_reaction": {"r²SCAN+rVV10": [-13.0, -10.6, -9.0], "rev-vdW-DF2": [-14.1, -11.5, -9.7], "optB88-vdW": [-9.4, -7.7, -6.5], "HSE06-D3(BJ)": [-13.5, -11.0, -9.3], "ωB97M-V": [-11.0, -9.0, -7.6], "spread": [4.7, 3.8, 3.2]}}]}}, "run_times": ["annealing of the layer with the learned potential PET-MAD and D3(BJ), 2 runs (152 to 169 atoms): 1,009 to 1,497 s each on 16 vCPUs (AMD EPYC).", "search for the precursor's poses on the layer with the learned potential PET-MAD and D3(BJ), 2 runs (169 to 186 atoms): 1,109 to 1,265 s each on 16 vCPUs (AMD EPYC).", "search for the precursor's reaction in the layer with the learned potential PET-MAD and D3(BJ), 6 runs (169 to 186 atoms): 2,598 to 4,519 s each on 16 vCPUs (AMD EPYC, Intel Xeon).", "r²SCAN+rVV10 relaxation of a molecule in the DFT code, with the learned potential PET-MAD choosing the steps, 2 runs (2 to 17 atoms): 14 to 42 s each on 8 vCPUs (AMD EPYC).", "r²SCAN+rVV10 single point of a molecule in the DFT code, with a search for lower electronic states, 2 runs (2 to 17 atoms): 18 to 45 s each on 8 vCPUs (AMD EPYC).", "r²SCAN+rVV10 relaxation, with the learned potential PET-MAD choosing the steps, 29 runs (152 to 186 atoms): 23 to 312 s each on 16 vCPUs (AMD EPYC, Intel Xeon).", "anneals by molecular dynamics, and relaxations with a learned potential, and not DFT, 9 runs (169 to 186 atoms): 133 to 221 s each on one shared H100.", "r²SCAN+rVV10 single point, with a search for lower electronic states, 20 runs (152 to 186 atoms): 56 to 405 s each on 16 vCPUs (AMD EPYC, Intel Xeon).", "r²SCAN+rVV10 search for a saddle in the DFT code, with the learned potential PET-MAD choosing the steps, 9 runs (169 to 186 atoms): 149 to 2,497 s each on 16 vCPUs (AMD EPYC, Intel Xeon).", "r²SCAN+rVV10 held relaxation, with the learned potential PET-MAD choosing the steps (186 atoms): 176 s on 16 vCPUs (Intel Xeon).", "rev-vdW-DF2 single point, with a search for lower electronic states, 4 runs (152 to 169 atoms): 39 to 120 s each on 16 vCPUs (AMD EPYC, Intel Xeon).", "optB88-vdW single point, with a search for lower electronic states, 4 runs (152 to 169 atoms): 43 to 101 s each on 16 vCPUs (AMD EPYC, Intel Xeon).", "HSE06-D3(BJ) single point, with a search for lower electronic states, 4 runs (152 to 169 atoms): 197 to 236 s each on 16 vCPUs (AMD EPYC).", "ωB97M-V single point, with a search for lower electronic states, 4 runs (152 to 169 atoms): 498 to 864 s each on 16 vCPUs (AMD EPYC).", "rev-vdW-DF2 single point of a molecule in the DFT code, with a search for lower electronic states, 2 runs (2 to 17 atoms): 12 to 36 s each on 8 vCPUs (AMD EPYC).", "optB88-vdW single point of a molecule in the DFT code, with a search for lower electronic states, 2 runs (2 to 17 atoms): 10 to 38 s each on 8 vCPUs (AMD EPYC).", "HSE06-D3(BJ) single point of a molecule in the DFT code, with a search for lower electronic states (17 atoms): 16 s on one H200.", "ωB97M-V single point of a molecule in the DFT code, with a search for lower electronic states (17 atoms): 24 s on one H200.", "HSE06-D3(BJ) single point of a molecule in the DFT code, with a search for lower electronic states (2 atoms): 11 s on 8 vCPUs (AMD EPYC).", "ωB97M-V single point of a molecule in the DFT code, with a search for lower electronic states (2 atoms): 28 s on 8 vCPUs (AMD EPYC).", "rev-vdW-DF2 single points on 7 structures in the DFT code, with a search for lower electronic states (186 atoms): 335 s on 16 vCPUs (AMD EPYC).", "optB88-vdW single points on 7 structures in the DFT code, with a search for lower electronic states (186 atoms): 655 s on 16 vCPUs (Intel Xeon).", "HSE06-D3(BJ) single points on 7 structures in the DFT code, with a search for lower electronic states (186 atoms): 2,606 s on 16 vCPUs (Intel Xeon).", "a run of the DFT code that needed more memory, 2 runs (169 to 186 atoms): 4,373 to 6,473 s each on 16 vCPUs (AMD EPYC).", "ωB97M-V single points on 7 structures in the DFT code, with a search for lower electronic states (186 atoms): 9,355 s on 32 vCPUs (Intel Xeon).", "rev-vdW-DF2 single points on 9 structures in the DFT code, with a search for lower electronic states (169 atoms): 402 s on 16 vCPUs (AMD EPYC).", "optB88-vdW single points on 9 structures in the DFT code, with a search for lower electronic states (169 atoms): 1,535 s on 16 vCPUs (Intel Xeon).", "HSE06-D3(BJ) single points on 9 structures in the DFT code, with a search for lower electronic states (169 atoms): 2,376 s on 16 vCPUs (AMD EPYC).", "ωB97M-V single points on 9 structures in the DFT code, with a search for lower electronic states (169 atoms): 7,946 s on 32 vCPUs (Intel Xeon).", "r²SCAN+rVV10 force constants by finite differences in the DFT code, 3 runs (152 to 169 atoms): 559 to 1,908 s each on 16 vCPUs (Intel Xeon).", "r²SCAN+rVV10 force constants by finite differences in the DFT code (17 atoms): 810 s on 8 vCPUs (AMD EPYC)."]}